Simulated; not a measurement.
{"formula": "Cu2ZnGeS4", "space_group": "I-4", "property": "core-level binding energy in X-ray photoemission", "of": {"line": "S 2p3/2"}, "method": {"name": "HSE06 without the valence electrons' spin–orbit coupling, with a core electron taken out of one atom in a supercell of 64 atoms, and the valence electrons relaxed (ΔSCF)", "program": "dft", "known_error": "In our tests without moments, this calculation in HSE06 missed 25 measured lines of B to Ti by 0.45 eV on average, mostly on the low side."}, "notes": ["The hole leaves the supercell charged. The DFT code adds 0.24 eV for its periodic images, with the electrons' permittivity of 8.2 that it gives in r²SCAN.", "Counted from the valence band's top, an energy tells as much of that top as of the atom's charge, and a spectrum that is counted from the Fermi level would lie higher.", "The energies are the calculation's own, with no measured line to set their scale. In the supercell, the DFT code's search for a lower state of the electrons was off. Satellites, vibrations and surfaces are left out.", "The remaining notes are on the crystal's structure and ground state.", "r²SCAN puts Cu's and Ag's filled d levels too high, so such a compound's gap is typically 0.6 to 1.1 eV too narrow, and can close."], "structure": {"cell": {"a": 5.308, "c": 10.526}, "sites": [["Cu", "2a", 0, 0, 0], ["Cu", "2c", 0, 0.5, 0.25], ["Zn", "2b", 0, 0, 0.5], ["Ge", "2d", 0, 0.5, 0.75], ["S", "8g", 0.2423, 0.2501, 0.8729]], "relaxed_in": "r²SCAN", "starting_structure": "a calculated one from the Materials Cloud three-dimensional crystals database, as copied in the data set Massive Atomic Diversity"}, "values": {"binding_energy_from_the_valence_band_top_eV": 161.45, "counted_from": "the valence band's top"}, "ground_state": {"method": "r²SCAN", "program": "dft", "energy_above_hull_meV_per_atom": 0, "magnetic_order": "none"}, "notes_on_the_results": {"notes": ["The same calculation in plain r²SCAN gives 164.11 eV. Part of that difference is the core's own, and alike in all of the element's crystals."]}, "run_times": {"this_property": ["HSE06 single point (8 atoms, 72 k-points): 10 s on 16 vCPUs (AMD EPYC).", "r²SCAN DFPT permittivity and Born charges with their ground state (8 atoms, 245 k-points, 245-point k-mesh for the density and further k-points of its own for the field's response): 25 s on 16 vCPUs (AMD EPYC).", "pydefect, image-charge correction: 1 s on 4 vCPUs (Intel Xeon).", "HSE06 ΔSCF core-level binding energy from a ground state and a spin-polarised core-hole run (64 atoms, 9 k-points): 46 min on 32 vCPUs (Intel Xeon).", "r²SCAN single point (8 atoms, 72 k-points): 4 s on 4 vCPUs (AMD EPYC).", "r²SCAN ΔSCF core-level binding energy from a ground state and a spin-polarised core-hole run (64 atoms, 9 k-points): 94 s on 16 vCPUs (AMD EPYC).", "Together these used 25 vCPU-hours."]}}